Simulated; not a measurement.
{"formula": "V3Mo2Fe", "space_group": "P4/mmm", "property": "electric field gradients and quadrupole couplings", "method": {"name": "r²SCAN", "program": "dft", "known_error": "In our tests on 74 crystals, none a known magnet or with a U, 83 quadrupole couplings lay typically 10% from the measured ones, but small ones can be far off, and in four salts with nearly degenerate d orbitals Fe's Mössbauer splittings were mostly 1.6 to 3 times too large."}, "notes": ["The gradients are those of the magnetic state, whose order, uneven filling of the orbitals or slight distortion can give a site a gradient or an asymmetry that the structure's symmetry forbids. An NQR line leaves out the hyperfine field of that order, which would split it.", "The remaining notes are on the crystal's structure and ground state.", "r²SCAN puts the magnetic metals Cr, Fe and Co too low in energy beside many of their compounds, so one that has been made can seem unstable, most of all where that element is among its competing phases.", "r²SCAN can give a metal moments that are too large, or that the real one lacks, and can choose the wrong order."], "caution": "Some of these results are doubtful; see the notes after them.", "structure": {"cell": {"a": 3.038, "c": 8.992}, "sites": [["V", "1a", 0, 0, 0], ["V", "2g", 0, 0, 0.3388], ["Mo", "2h", 0.5, 0.5, 0.1713], ["Fe", "1d", 0.5, 0.5, 0.5]], "relaxed_in": "r²SCAN", "starting_structure": "a calculated one from the Alexandria database"}, "values": {"sites": null}, "ground_state": {"method": "r²SCAN", "program": "dft", "energy_above_hull_meV_per_atom": 27, "magnetic_order": "antiferromagnetic"}, "notes_on_the_results": {"notes": ["The gradients are for atoms at rest. Vzz is the tensor's principal value of largest size, in 10²¹ V/m², and η its asymmetry. C_Q is the size of eQVzz/h, for ⁵¹V, which has spin 7/2 and Q = −52 mb (Stone, IAEA, INDC(NDS)-0833, 2021). A site's number counts its element's sites in the structure's order. None is given as a value, since a gradient at V didn't settle.", "The gradient at V1 didn't settle, since its Vzz of about −0.10 changes by 0.08 on a coarser mesh of k-points.", "At V2, Vzz = +0.94 along c (towards a neighbouring V) and η = 0, so ⁵¹V has C_Q = 1.18 MHz and its highest NQR line at 0.253 MHz. A coarser mesh of k-points changes it by 5%.", "By Löwdin's projections, V2's d orbitals hold 3.92 electrons, and dxy + dx²−y² − (dxz + dyz)/2 − dz² is +0.01, with z along the axis of Vzz. These counts move charge from anions to cations, so they compare only between sites with like neighbours, and to about 0.03 electron. A positive imbalance makes Vzz more positive, but uneven p orbitals, which aren't counted, often outweigh it.", "Vzz at other sites: Mo +1.75, Fe −2.81.", "At another element's site that isn't called unsure, a coarser mesh of k-points may change the gradient by up to a quarter, or by 0.04 × 10²¹ V/m² where it is small."]}, "run_times": {"this_property": ["r²SCAN single point with electric field gradients, 2 runs (12 atoms, spin-polarised): 32 s (512 k-points) and 56 s (1,156 k-points) on 16 vCPUs (AMD EPYC).", "r²SCAN single point (12 atoms, 512 k-points, spin-polarised): 35 s on 16 vCPUs (AMD EPYC).", "Together these used 33 vCPU-minutes."]}}